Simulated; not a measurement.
{"material": "amorphous SiO₂/largely crystalline HfO₂ with an oxide layer of 50% Dy and 50% La, at 3.6×10¹⁴ cations/cm²", "family": "thinner and thicker dipole layers between amorphous silica and largely crystalline hafnia", "design": {"dopant": "La", "codopant": "Dy", "share": 50, "cations": 4}, "added_cations_1e14_per_cm2": {"Dy": 1.81, "La": 1.81}, "method": "Learned potentials made this structure. NEP89 quenched the two films, and PET-MAD relaxed them, and then, with every mass set to 25 u, melted the middle of the stack at 5000 K, held it at 3200 K for 4.5 ps, cooled it to 1400 K in 9 ps and then to 100 K, and relaxed it. r²SCAN in our DFT code at 500 eV (PAW, Γ point, dipole correction) then relaxed it for up to 12 steps, towards 0.12 eV/Å. Atoms tagged 0 stayed where the potentials put them, and those tagged 2 moved as one body. The undoped stacks' and crystalline oxides' values were calculated beforehand in our DFT code, with the same PAW files. A threshold shift is the vacuum step of a blank, which is the same stack with a layer of HfO₂, less this stack's. The learned potential is poor for open 4f shells, so it melted Y in place of Dy, and only the DFT relaxation tells the two apart. There Dy is trivalent, with its 4f electrons held in the core, so their levels are left out of the gap. The blank's layer has as many cations as this one. What HSE06 adds to the blank is taken from a blank with eight. No cell was tested for whether bonds still join the silica to the hafnia.", "check_against_measurements": "At this dose the method failed its check. With La, Al and Y, mean shifts from the blank were 0.165 V off, where predicting no shift gives 0.166, though the three came out in the measured order. From the stack with no layer, which wasn't the check's zero, they were 0.05 V off. The measured values were interpolated or scaled from other doses, and the other elements and quantities are unchecked at this one. Measured with Dy alone, in other stacks: about −0.25 V from a 1 nm cap, of which an unknown share reached the interface (Van Elshocht et al., Journal of Vacuum Science and Technology B 27, 209, 2009). Measured with La alone, in other stacks: −55 mV for each 10¹⁴/cm² (Suarez-Segovia et al., IEEE Electron Device Letters), and −0.35 V from a cap of unknown dose (Sato et al., VLSI Symposium 2008).", "limits": "There is no silicon channel, gate metal or fixed charge, and the layer was put at the interface by hand. The potentials have no explicit long-range electrostatics. PET-MAD's energies favour large dipoles more than r²SCAN's do, so it probably exaggerates differences between layers. The slab's free faces can set its gap. The melt's height is fixed by an assumed volume for each oxide, which the added thickness mostly repeats.", "note": "This is one small glass. Its step scatters from glass to glass by 0.6 to 1.2 V, depending on the layer, so only the mean of many is a prediction. A state's shares are as our DFT code divides it among the atoms, and another division would give other shares.", "caution": "Some of these results are doubtful; see the notes after them.", "zero_of_the_shifts": "The blank only adds HfO₂ to HfO₂, which should shift nothing, yet its vacuum step lies 0.21 ± 0.05 V from that of the stack with no layer, for an unknown cause. So the zero of these shifts is unsure by about that much, and those from the blank were mostly more negative than the measured ones.", "threshold_shift_of_all_cells_V": {"mean": -0.312, "standard_error": 0.072, "cells": 128, "mean_from_the_stack_with_no_layer": -0.099}, "r2SCAN": {"vacuum_step_hafnia_less_silica_eV": -1.657, "slab_gap_eV": 4.214, "highest_filled_state_shares": {"Si": 0.03, "O": 0.95, "Hf": 0.0, "La": 0.02, "Dy": 0.0}, "lowest_empty_state_shares": {"Si": 0.0, "O": 0.4, "Hf": 0.6, "La": 0.0, "Dy": 0.0}, "threshold_shift_V": 0.301, "largest_force_left_eV_per_angstrom": 0.098, "dopants": {"Dy": {"effective_coordination_number": 5.43, "oxygen_bond_angstrom": 2.242, "share_of_its_oxygens_on_Si": 0.3, "share_of_its_oxygens_on_Hf": 0.8}, "La": {"effective_coordination_number": 3.94, "oxygen_bond_angstrom": 2.346, "share_of_its_oxygens_on_Si": 0.5, "share_of_its_oxygens_on_Hf": 0.5}}, "Si_O_Si_bridges": 43, "oxygens_on_one_Si": 10, "O_O_bonds": 0}, "structure_from_the_learned_potentials": {"cell_angstrom": [10.5, 10.5, 28.0], "elements": "Si Si O O O O Si Si O Si Si Si O O Si O O O O O Si Si Si O Si Si O O Si Si O Si O O O O O Si Si O O O O O O O O O O O Si O Si O O O Si O O O Si O O O O O O O O Si Si O O O O O O O O Hf Hf O Hf Hf O O Hf O O Hf Hf O O O Hf O O O O O O O Hf O O Hf Hf Hf Hf O O Hf Hf O O O Hf Hf O O O O O O Hf O O Hf Hf O O O O Hf O O Hf O O O Hf O Hf O La La O O Dy O O O Dy O", "tags": "0101000101110111110101010110000011101111000110111011010110100001100110101222221122222221122112121212111111122221122122211121221212122111112211111111111111", "positions_angstrom": [[0.085, 1.847, 6.31], [1.05, 8.155, 9.33], [5.733, 1.923, 8.973], [3.967, 3.028, 12.49], [9.48, 2.924, 5.679], [9.494, 8.159, 6.25], [8.336, 3.964, 6.306], [1.107, 8.576, 12.257], [6.788, 7.422, 6.021], [2.975, 3.397, 11.299], [6.831, 2.178, 10.124], [5.964, 8.126, 13.828], [6.843, 3.628, 5.732], [3.511, 7.054, 11.942], [4.9, 7.433, 11.246], [2.67, 5.364, 13.944], [5.813, 6.115, 11.178], [10.097, 8.967, 12.822], [8.656, 5.58, 6.202], [6.015, 2.073, 14.835], [0.212, 9.227, 6.602], [0.145, 2.894, 11.479], [4.4, 2.756, 8.578], [10.482, 4.064, 12.621], [8.275, 7.118, 6.682], [8.728, 7.282, 9.83], [1.36, 8.956, 10.706], [4.267, 8.167, 5.239], [3.259, 9.254, 5.989], [3.869, 7.798, 8.358], [1.657, 8.867, 5.878], [5.261, 3.991, 5.992], [9.906, 1.607, 12.138], [8.296, 5.907, 10.493], [1.085, 6.963, 12.524], [4.216, 2.88, 5.367], [7.604, 8.177, 13.57], [9.172, 1.195, 13.518], [7.095, 5.1, 11.199], [3.635, 3.315, 9.84], [1.594, 2.156, 5.761], [10.28, 0.24, 6.114], [2.362, 7.375, 8.785], [4.709, 8.011, 9.739], [2.1, 9.362, 13.242], [8.092, 7.309, 8.302], [8.275, 1.699, 9.502], [5.462, 8.583, 12.287], [6.805, 3.794, 10.315], [3.715, 9.208, 7.56], [9.919, 3.951, 14.12], [8.34, 8.504, 10.925], [5.203, 6.975, 5.918], [7.487, 4.687, 12.676], [8.313, 3.641, 7.887], [8.095, 0.07, 12.997], [8.492, 9.026, 12.5], [0.012, 2.103, 7.912], [10.332, 7.154, 9.649], [4.516, 6.73, 7.358], [3.172, 1.799, 6.038], [5.078, 5.465, 5.293], [3.427, 1.845, 7.649], [2.32, 4.875, 11.375], [10.049, 3.426, 10.075], [3.462, 0.288, 5.482], [4.916, 3.97, 7.605], [8.8, 2.698, 14.254], [6.38, 1.435, 11.457], [9.313, 2.744, 8.78], [2.405, 6.026, 12.487], [0.502, 9.185, 8.22], [10.027, 0.598, 14.759], [4.313, 4.255, 20.948], [1.836, 2.5, 22.706], [4.645, 6.005, 22.76], [9.895, 2.498, 22.76], [1.836, 6.002, 22.707], [8.023, 7.612, 17.13], [9.385, 6.126, 16.688], [3.202, 9.502, 21.233], [7.085, 9.504, 22.704], [5.79, 7.751, 22.334], [0.539, 4.247, 22.336], [4.313, 0.753, 20.949], [1.785, 7.753, 20.747], [0.538, 7.748, 22.334], [2.569, 8.427, 16.672], [5.854, 2.779, 18.15], [0.541, 0.748, 22.336], [8.453, 9.501, 21.233], [5.175, 8.048, 17.91], [2.944, 5.894, 19.09], [9.565, 0.749, 20.948], [4.886, 1.948, 16.395], [7.035, 7.748, 20.747], [7.856, 9.503, 19.047], [1.836, 9.5, 22.706], [0.569, 9.329, 18.721], [7.087, 6.004, 22.707], [9.438, 5.304, 14.817], [3.16, 2.704, 19.087], [7.417, 4.252, 18.508], [0.63, 3.295, 15.09], [4.495, 4.043, 16.315], [4.119, 4.361, 18.334], [0.978, 4.326, 18.669], [3.202, 6.004, 21.233], [5.788, 0.751, 22.335], [4.644, 9.501, 22.76], [7.083, 2.5, 22.705], [1.865, 7.813, 18.536], [4.421, 9.306, 16.7], [9.896, 5.999, 22.758], [1.785, 4.251, 20.75], [5.579, 6.681, 14.348], [8.452, 2.498, 21.234], [8.453, 5.999, 21.233], [4.642, 2.505, 22.761], [0.64, 2.272, 18.416], [2.216, 4.336, 17.144], [3.328, 2.049, 15.021], [9.563, 4.247, 20.949], [8.249, 2.523, 19.186], [3.202, 2.504, 21.233], [7.035, 0.75, 20.749], [0.802, 0.409, 16.796], [5.788, 4.252, 22.336], [10.148, 2.052, 16.599], [7.033, 4.253, 20.75], [8.326, 5.963, 19.138], [1.785, 0.754, 20.748], [9.564, 7.75, 20.946], [6.818, 7.412, 18.687], [5.761, 5.521, 18.699], [9.799, 4.102, 17.461], [7.12, 0.924, 18.613], [8.566, 0.975, 17.168], [4.314, 7.753, 20.946], [9.895, 9.499, 22.76], [1.936, 0.597, 18.522], [0.434, 6.301, 18.191], [2.648, 3.859, 15.204], [5.889, 0.26, 17.193], [6.505, 4.614, 14.62], [4.963, 1.001, 13.039], [7.555, 4.975, 16.672], [1.676, 2.407, 11.318], [1.078, 9.403, 15.113], [5.262, 9.269, 14.82], [3.08, 9.449, 19.154], [3.43, 0.585, 17.123], [9.354, 9.379, 17.379], [10.304, 7.91, 16.023]]}, "structure_after_r2SCAN": {"cell_angstrom": [10.5, 10.5, 28.0], "elements": "Si Si O O O O Si Si O Si Si Si O O Si O O O O O Si Si Si O Si Si O O Si Si O Si O O O O O Si Si O O O O O O O O O O O Si O Si O O O Si O O O Si O O O O O O O O Si Si O O O O O O O O Hf Hf O Hf Hf O O Hf O O Hf Hf O O O Hf O O O O O O O Hf O O Hf Hf Hf Hf O O Hf Hf O O O Hf Hf O O O O O O Hf O O Hf Hf O O O O Hf O O Hf O O O Hf O Hf O La La O O Dy O O O Dy O", "tags": "0101000101110111110101010110000011101111000110111011010110100001100110101222221122222221122112121212111111122221122122211121221212122111112211111111111111", "positions_angstrom": [[0.085, 1.847, 6.31], [1.06, 8.152, 9.301], [5.733, 1.923, 8.973], [3.821, 3.089, 12.672], [9.48, 2.924, 5.679], [9.494, 8.159, 6.25], [8.336, 3.964, 6.306], [1.212, 8.613, 12.171], [6.788, 7.422, 6.021], [2.993, 3.423, 11.323], [6.823, 2.14, 10.13], [6.099, 7.952, 13.746], [6.843, 3.628, 5.732], [3.641, 6.988, 11.98], [4.984, 7.358, 11.199], [2.648, 5.312, 13.932], [5.901, 6.057, 11.08], [10.19, 8.928, 12.748], [8.656, 5.58, 6.202], [5.991, 1.648, 14.655], [0.212, 9.227, 6.602], [0.204, 2.835, 11.384], [4.4, 2.756, 8.578], [10.541, 3.984, 12.523], [8.275, 7.118, 6.682], [8.777, 7.222, 9.791], [1.417, 8.998, 10.631], [4.267, 8.167, 5.239], [3.259, 9.254, 5.989], [3.869, 7.798, 8.358], [1.657, 8.867, 5.878], [5.261, 3.991, 5.992], [9.979, 1.52, 11.991], [8.389, 5.822, 10.416], [1.201, 7.016, 12.506], [4.216, 2.88, 5.367], [7.735, 8.104, 13.539], [9.239, 1.075, 13.355], [7.184, 5.051, 11.136], [3.752, 3.309, 9.919], [1.594, 2.156, 5.761], [10.28, 0.24, 6.114], [2.362, 7.375, 8.785], [4.718, 7.994, 9.731], [2.223, 9.418, 13.121], [8.092, 7.309, 8.302], [8.286, 1.688, 9.519], [5.615, 8.485, 12.217], [6.831, 3.751, 10.288], [3.715, 9.208, 7.56], [10.005, 3.784, 14.015], [8.392, 8.426, 10.876], [5.203, 6.975, 5.918], [7.604, 4.625, 12.599], [8.313, 3.641, 7.887], [8.153, -0.012, 12.82], [8.58, 8.943, 12.429], [0.012, 2.103, 7.912], [10.381, 7.121, 9.628], [4.516, 6.73, 7.358], [3.172, 1.799, 6.038], [5.078, 5.465, 5.293], [3.427, 1.845, 7.649], [2.348, 4.898, 11.34], [10.09, 3.435, 10.027], [3.462, 0.288, 5.482], [4.916, 3.97, 7.605], [8.849, 2.551, 14.128], [6.296, 1.419, 11.456], [9.313, 2.744, 8.78], [2.469, 6.015, 12.493], [0.502, 9.185, 8.22], [10.11, 0.449, 14.568], [4.374, 3.896, 20.707], [1.897, 2.141, 22.465], [4.706, 5.646, 22.519], [9.956, 2.138, 22.52], [1.898, 5.643, 22.466], [8.037, 7.322, 16.917], [9.426, 5.85, 16.568], [3.263, 9.143, 20.992], [7.146, 9.144, 22.464], [5.851, 7.392, 22.094], [0.6, 3.888, 22.094], [4.374, 0.394, 20.708], [1.846, 7.393, 20.506], [0.599, 7.389, 22.093], [2.583, 8.065, 16.456], [5.919, 2.455, 17.889], [0.602, 0.389, 22.095], [8.514, 9.142, 20.992], [5.172, 7.619, 17.703], [3.008, 5.547, 18.85], [9.626, 0.39, 20.707], [4.858, 1.573, 16.205], [7.096, 7.389, 20.506], [7.89, 9.172, 18.84], [1.897, 9.141, 22.465], [0.625, 8.965, 18.558], [7.148, 5.644, 22.466], [9.57, 5.13, 14.711], [3.25, 2.379, 18.84], [7.487, 3.889, 18.265], [0.714, 3.039, 14.894], [4.543, 3.682, 16.032], [4.186, 4.026, 18.066], [1.077, 3.954, 18.406], [3.263, 5.645, 20.992], [5.849, 0.392, 22.094], [4.705, 9.142, 22.519], [7.144, 2.141, 22.464], [1.908, 7.435, 18.301], [4.425, 8.944, 16.567], [9.957, 5.64, 22.517], [1.846, 3.892, 20.509], [5.751, 6.48, 14.198], [8.513, 2.139, 20.993], [8.514, 5.64, 20.992], [4.703, 2.145, 22.52], [0.713, 1.923, 18.178], [2.298, 3.98, 16.875], [3.328, 1.658, 14.814], [9.624, 3.888, 20.708], [8.311, 2.165, 18.962], [3.264, 2.144, 20.992], [7.096, 0.391, 20.508], [0.728, 0.026, 16.634], [5.848, 3.893, 22.095], [10.164, 1.745, 16.372], [7.094, 3.894, 20.509], [8.391, 5.622, 18.878], [1.846, 0.394, 20.507], [9.625, 7.391, 20.705], [6.841, 7.05, 18.455], [5.829, 5.165, 18.472], [9.833, 3.753, 17.265], [7.148, 0.591, 18.389], [8.564, 0.66, 16.925], [4.375, 7.394, 20.705], [9.956, 9.14, 22.519], [1.925, 0.207, 18.303], [0.497, 5.939, 18.008], [2.752, 3.545, 14.86], [5.826, -0.091, 17.094], [6.509, 4.309, 14.442], [4.794, 0.714, 12.91], [7.597, 4.65, 16.446], [1.744, 2.38, 11.235], [1.139, 9.122, 14.985], [5.303, 9.035, 14.718], [3.161, 9.083, 18.903], [3.366, 0.205, 16.872], [9.393, 9.078, 17.213], [10.372, 7.622, 15.906]]}, "notes_on_the_results": {"known_limit": "Where our DFT code holds a lanthanide's 4f shell in the core, it uses pslibrary's PAW files with an added f projector. That projector was set by agreement with VASP, so a repeat in VASP isn't wholly independent. "}, "run_times": ["melt and quench of 2 cells with the learned potential PET-MAD, 64 runs (154 atoms): 1,974 to 5,751 s each on 4 vCPUs (AMD EPYC, Intel Xeon).", "r²SCAN relaxation in our DFT code, 128 runs (154 atoms): 101 to 719 s each on 16 vCPUs (AMD EPYC, Intel Xeon).", "HSE06 single point in our DFT code, 4 runs (154 atoms): 476 to 935 s each on 16 vCPUs (AMD EPYC, Intel Xeon)."]}